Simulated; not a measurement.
{"material": "amorphous SiO₂/largely crystalline HfO₂ with an oxide layer of 75% Mg and 25% Ta", "family": "dipole layers between amorphous silica and largely crystalline hafnia", "design": {"dopant": "Mg", "codopant": "Ta", "share": 25}, "added_cations_1e14_per_cm2": {"Mg": 5.44, "Ta": 1.81}, "method": "Learned potentials made this structure. NEP89 quenched the two films, and PET-MAD relaxed them, and then, with every mass set to 25 u, melted the middle of the stack at 5000 K, held it at 3200 K for 4.5 ps, cooled it to 1400 K in 9 ps and then to 100 K, and relaxed it. r²SCAN at 500 eV (PAW, Γ point, dipole correction) then relaxed it for up to 12 steps, towards 0.12 eV/Å. Atoms tagged 0 stayed where the potentials put them, and those tagged 2 moved as one body. The undoped stacks' and crystalline oxides' values were calculated beforehand in the DFT code, with the same PAW files. A threshold shift is the vacuum step of a blank, which is the same stack with a layer of HfO₂, less this stack's.", "check_against_measurements": "This method missed its check: for six elements, differences between mean shifts were 0.32 V off, where 0.25 was allowed and predicting no change gives 0.44. That supports a large change's direction, and not its size. The other quantities are unchecked.", "limits": "There is no silicon channel, gate metal or fixed charge, and the layer was put at the interface by hand. The potentials have no explicit long-range electrostatics. PET-MAD's energies favour large dipoles more than r²SCAN's do, so it probably exaggerates differences between layers. The slab's free faces can set its gap. The melt's height is fixed by an assumed volume for each oxide, which the added thickness mostly repeats.", "note": "This is one small glass. Its step scatters from glass to glass by 0.6 to 1.2 V, depending on the layer, so only the mean of many is a prediction. A state's shares are as the DFT code divides it among the atoms, and another division would give other shares.", "zero_of_the_shifts": "The blank only adds HfO₂ to HfO₂, which should shift nothing, yet its vacuum step lies 0.26 ± 0.05 V from that of the stack with no layer, for an unknown cause. So the zero of these shifts is unsure by about that much, and those from the blank were mostly more negative than the measured ones.", "threshold_shift_of_all_cells_V": {"mean": -0.267, "standard_error": 0.081, "cells": 128, "mean_from_the_stack_with_no_layer": -0.003}, "r2SCAN": {"vacuum_step_hafnia_less_silica_eV": -0.523, "slab_gap_eV": 3.821, "highest_filled_state_shares": {"Si": 0.0, "O": 0.96, "Hf": 0.04, "Ta": 0.0, "Mg": 0.0}, "lowest_empty_state_shares": {"Si": 0.0, "O": 0.35, "Hf": 0.11, "Ta": 0.54, "Mg": 0.0}, "threshold_shift_V": -1.619, "largest_force_left_eV_per_angstrom": 0.109, "dopants": {"Mg": {"effective_coordination_number": 4.45, "oxygen_bond_angstrom": 2.023, "share_of_its_oxygens_on_Si": 0.48, "share_of_its_oxygens_on_Hf": 0.68}, "Ta": {"effective_coordination_number": 4.65, "oxygen_bond_angstrom": 1.942, "share_of_its_oxygens_on_Si": 0.2, "share_of_its_oxygens_on_Hf": 0.9}}, "Si_O_Si_bridges": 42, "oxygens_on_one_Si": 12, "O_O_bonds": 0}, "structure_from_the_learned_potentials": {"cell_angstrom": [10.5, 10.5, 29.0], "elements": "Si Si O O O Si O Si Si O O Si O O Si O O O O O O Si O O Si Si Si Si O O O Si O O O O Si O Si O O O O O Si O O O Si O O Si O Si O O Si O O O Si O Si O O O O O Si O Si O Hf O Hf O O O O O O O O O Hf Hf Hf Hf O O O O O O O Hf Hf Hf O O O O O Hf Hf O O O O Hf O Hf O O O Hf O Hf Hf O Hf O O Hf O O O O Hf Hf Hf O Hf O O O O O Hf O Hf O O O O O O Ta O Mg O Mg Mg Mg O Mg Ta O O O Mg O O", "tags": "1101001110111000010010110100001001100010000000110111110001011111001110111111111111212121212221121122212222212222121221221212122121211121211112221111111111111111111", "positions_angstrom": [[2.033, 4.612, 15.691], [5.725, 7.487, 9.828], [6.332, 1.3, 5.482], [4.071, 4.118, 11.987], [5.314, 8.679, 8.689], [4.929, 1.329, 6.336], [9.778, 9.589, 11.283], [7.908, 2.822, 10.463], [9.777, 5.98, 15.116], [9.841, 3.925, 7.209], [6.274, 2.911, 10.738], [6.548, 8.856, 12.525], [1.343, 3.712, 11.848], [1.359, 10.039, 5.728], [8.41, 9.022, 7.676], [3.289, 8.158, 5.909], [5.456, 6.79, 6.705], [8.812, 3.242, 11.687], [3.045, 9.826, 7.921], [9.927, 9.384, 7.247], [4.444, 6.567, 10.284], [8.284, 3.799, 7.67], [2.777, 2.042, 10.422], [7.747, 8.478, 13.57], [10.483, 0.13, 6.374], [0.822, 10.114, 11.884], [7.74, 1.018, 6.256], [6.879, 6.454, 7.4], [4.402, 2.863, 6.416], [0.426, 1.409, 7.244], [10.458, 7.374, 14.524], [3.821, 6.833, 6.688], [3.861, 0.31, 5.645], [7.192, 10.128, 11.653], [2.336, 6.107, 12.578], [8.003, 7.577, 7.071], [0.567, 2.962, 7.635], [3.082, 6.84, 8.166], [1.226, 2.484, 10.667], [7.867, 2.301, 7.243], [8.279, 9.181, 9.268], [9.19, 0.723, 5.502], [6.716, 6.516, 9.019], [3.444, 5.372, 6.061], [4.472, 10.071, 8.695], [1.948, 3.514, 7.061], [4.612, 1.626, 12.298], [4.316, 10.432, 10.253], [2.856, 9.693, 6.291], [2.579, 4.14, 14.219], [8.335, 1.267, 10.028], [3.367, 5.818, 9.34], [6.396, 7.832, 11.242], [8.394, 10.222, 10.548], [8.104, 3.951, 9.262], [0.556, 2.949, 9.253], [3.469, 4.04, 7.011], [0.536, 1.156, 11.288], [7.447, 10.14, 7.038], [2.291, 3.351, 16.672], [5.358, 3.066, 12.06], [2.533, 10.493, 12.143], [2.638, 4.49, 12.648], [1.624, 8.38, 11.501], [3.98, 4.497, 8.516], [5.157, 0.792, 7.869], [1.928, 5.857, 10.126], [10.309, 6.49, 11.735], [3.576, 0.919, 11.287], [7.414, 4.981, 6.975], [1.36, 6.756, 11.393], [8.934, 5.061, 14.06], [7.605, 3.758, 19.269], [8.901, 6.588, 16.326], [7.641, 9.492, 19.212], [6.359, 3.527, 13.225], [9.532, 8.238, 19.881], [8.905, 2.368, 15.422], [0.806, 8.368, 17.63], [3.267, 5.533, 19.145], [6.16, 2.297, 15.569], [9.52, 10.0, 15.864], [2.428, 9.469, 23.51], [8.378, 5.354, 18.518], [2.426, 2.785, 21.984], [0.762, 9.176, 15.347], [5.925, 8.034, 21.99], [6.982, 6.248, 17.176], [4.176, 6.631, 21.504], [5.836, 0.136, 19.09], [9.428, 9.465, 23.514], [7.676, 9.153, 21.697], [2.425, 1.409, 23.456], [9.425, 3.175, 19.919], [5.872, 2.95, 19.949], [4.178, 0.12, 23.081], [2.256, 6.839, 18.034], [9.245, 1.173, 17.059], [2.426, 6.66, 23.459], [0.676, 9.152, 21.694], [0.679, 6.632, 21.503], [1.542, 0.487, 16.184], [0.676, 3.903, 21.691], [5.926, 2.786, 21.984], [7.677, 0.118, 23.082], [2.424, 4.218, 23.511], [7.675, 6.633, 21.503], [0.482, 2.203, 17.948], [4.175, 1.382, 21.5], [7.677, 5.369, 23.083], [0.679, 1.381, 21.498], [9.427, 2.785, 21.984], [2.723, 5.947, 16.309], [5.928, 4.214, 23.513], [5.769, 8.281, 19.893], [4.176, 5.369, 23.085], [7.678, 1.381, 21.5], [4.546, 8.823, 15.827], [0.677, 5.368, 23.082], [9.427, 6.656, 23.457], [0.61, 9.47, 19.422], [4.177, 3.903, 21.696], [5.794, 5.176, 18.61], [9.427, 8.035, 21.988], [7.73, 7.96, 18.057], [4.18, 9.155, 21.693], [9.426, 1.405, 23.453], [4.237, 2.308, 17.828], [2.428, 8.036, 21.987], [4.117, 9.596, 19.169], [0.677, 0.12, 23.08], [5.904, 10.192, 15.582], [4.248, 3.764, 19.185], [2.252, 0.286, 19.026], [5.926, 9.463, 23.518], [5.093, 8.91, 13.253], [9.427, 4.216, 23.511], [2.426, 8.263, 19.825], [5.888, 1.053, 17.111], [9.542, 0.102, 18.927], [0.648, 3.809, 19.235], [5.928, 1.403, 23.451], [7.677, 3.903, 21.694], [5.924, 6.654, 23.459], [0.468, 9.748, 13.441], [2.758, 8.713, 14.87], [6.053, 7.541, 15.938], [7.426, 3.394, 14.812], [0.645, 5.651, 18.507], [9.555, 6.921, 18.301], [7.603, 10.435, 17.345], [7.644, 9.056, 15.604], [4.82, 6.64, 19.563], [3.188, 8.706, 12.912], [0.456, 4.963, 15.602], [9.552, 8.115, 12.826], [2.356, 1.519, 17.46], [7.66, 2.372, 17.874], [4.045, 8.012, 17.82], [3.983, 10.46, 17.193], [9.769, 4.686, 12.316], [6.929, 4.758, 15.911], [2.409, 3.023, 19.771]]}, "structure_after_r2SCAN": {"cell_angstrom": [10.5, 10.5, 29.0], "elements": "Si Si O O O Si O Si Si O O Si O O Si O O O O O O Si O O Si Si Si Si O O O Si O O O O Si O Si O O O O O Si O O O Si O O Si O Si O O Si O O O Si O Si O O O O O Si O Si O Hf O Hf O O O O O O O O O Hf Hf Hf Hf O O O O O O O Hf Hf Hf O O O O O Hf Hf O O O O Hf O Hf O O O Hf O Hf Hf O Hf O O Hf O O O O Hf Hf Hf O Hf O O O O O Hf O Hf O O O O O O Ta O Mg O Mg Mg Mg O Mg Ta O O O Mg O O", "tags": "1101001110111000010010110100001001100010000000110111110001011111001110111111111111212121212221121122212222212222121221221212122121211121211112221111111111111111111", "positions_angstrom": [[2.09, 4.649, 15.464], [5.729, 7.495, 9.814], [6.332, 1.3, 5.482], [3.909, 4.158, 11.669], [5.314, 8.679, 8.689], [4.929, 1.329, 6.336], [9.797, 9.619, 11.119], [7.763, 2.8, 10.431], [9.881, 5.916, 14.751], [9.841, 3.925, 7.209], [6.131, 2.871, 10.58], [6.592, 8.853, 12.45], [1.259, 3.698, 11.762], [1.359, 10.039, 5.728], [8.41, 9.022, 7.676], [3.289, 8.158, 5.909], [5.456, 6.79, 6.705], [8.506, 3.198, 11.807], [3.045, 9.826, 7.921], [9.927, 9.384, 7.247], [4.43, 6.608, 10.284], [8.284, 3.799, 7.67], [2.768, 2.003, 10.31], [7.806, 8.444, 13.443], [10.483, 0.13, 6.374], [0.81, 10.128, 11.752], [7.74, 1.018, 6.256], [6.879, 6.454, 7.4], [4.402, 2.863, 6.416], [0.426, 1.409, 7.244], [10.56, 7.324, 14.241], [3.821, 6.833, 6.688], [3.861, 0.31, 5.645], [7.203, 10.164, 11.611], [2.204, 6.079, 12.496], [8.003, 7.577, 7.071], [0.567, 2.962, 7.635], [3.082, 6.84, 8.166], [1.248, 2.461, 10.619], [7.867, 2.301, 7.243], [8.279, 9.181, 9.268], [9.19, 0.723, 5.502], [6.716, 6.516, 9.019], [3.444, 5.372, 6.061], [4.472, 10.071, 8.695], [1.948, 3.514, 7.061], [4.517, 1.715, 12.257], [4.366, 10.435, 10.251], [2.856, 9.693, 6.291], [2.716, 4.046, 14.065], [8.301, 1.299, 9.975], [3.385, 5.809, 9.334], [6.478, 7.829, 11.174], [8.388, 10.253, 10.5], [8.104, 3.951, 9.262], [0.556, 2.949, 9.253], [3.469, 4.04, 7.011], [0.508, 1.187, 11.247], [7.447, 10.14, 7.038], [2.31, 3.589, 16.696], [5.216, 3.163, 11.901], [2.508, 10.471, 12.001], [2.571, 4.486, 12.52], [1.647, 8.343, 11.285], [3.98, 4.497, 8.516], [5.157, 0.792, 7.869], [1.927, 5.778, 10.049], [10.253, 6.504, 11.448], [3.57, 0.928, 11.231], [7.414, 4.981, 6.975], [1.32, 6.743, 11.241], [9.018, 5.094, 13.651], [7.722, 3.706, 18.807], [8.971, 6.44, 15.954], [7.706, 9.454, 18.675], [6.136, 3.794, 13.016], [9.555, 8.204, 19.331], [9.182, 2.392, 14.896], [0.877, 8.414, 17.189], [3.214, 5.466, 18.758], [6.554, 1.974, 14.877], [9.677, 10.028, 15.567], [2.516, 9.407, 22.963], [8.22, 5.447, 18.218], [2.514, 2.723, 21.437], [0.883, 9.116, 15.12], [6.013, 7.972, 21.443], [6.986, 6.106, 16.598], [4.264, 6.568, 20.957], [5.929, 0.107, 18.59], [9.515, 9.403, 22.967], [7.763, 9.09, 21.15], [2.513, 1.347, 22.91], [9.584, 3.179, 19.335], [5.913, 2.993, 19.384], [4.266, 0.058, 22.534], [2.236, 6.841, 17.712], [9.34, 1.276, 16.576], [2.514, 6.597, 22.912], [0.764, 9.09, 21.147], [0.767, 6.569, 20.956], [1.771, 0.528, 15.64], [0.764, 3.84, 21.144], [6.014, 2.724, 21.437], [7.765, 0.056, 22.536], [2.512, 4.155, 22.964], [7.762, 6.57, 20.956], [0.589, 2.065, 17.443], [4.263, 1.319, 20.953], [7.764, 5.307, 22.536], [0.766, 1.318, 20.951], [9.514, 2.723, 21.437], [2.704, 6.066, 15.919], [6.015, 4.152, 22.966], [5.882, 8.215, 19.357], [4.264, 5.307, 22.538], [7.765, 1.319, 20.952], [4.599, 8.625, 15.422], [0.765, 5.306, 22.535], [9.514, 6.594, 22.91], [0.626, 9.524, 18.984], [4.264, 3.841, 21.149], [5.667, 5.163, 17.906], [9.514, 7.973, 21.441], [7.705, 8.023, 17.326], [4.267, 9.093, 21.146], [9.514, 1.343, 22.906], [4.356, 2.301, 17.114], [2.515, 7.973, 21.44], [4.232, 9.549, 18.711], [0.765, 0.058, 22.533], [6.052, 9.91, 15.321], [4.297, 3.749, 18.518], [2.328, 0.225, 18.553], [6.014, 9.401, 22.971], [5.096, 8.892, 13.078], [9.515, 4.153, 22.964], [2.476, 8.237, 19.339], [6.001, 1.002, 16.554], [9.58, 0.118, 18.541], [0.852, 3.756, 18.621], [6.015, 1.341, 22.904], [7.765, 3.841, 21.147], [6.011, 6.592, 22.912], [0.438, 9.684, 13.242], [2.792, 8.647, 14.524], [5.84, 7.128, 15.377], [7.662, 3.319, 14.19], [0.609, 5.642, 18.018], [9.505, 6.855, 17.863], [7.746, 10.52, 16.926], [7.863, 9.039, 15.446], [4.851, 6.602, 18.992], [3.21, 8.647, 12.621], [0.511, 4.842, 15.209], [9.584, 8.101, 12.645], [2.509, 1.424, 17.035], [7.74, 2.416, 17.336], [4.105, 7.932, 17.424], [4.058, 10.411, 16.777], [9.723, 4.676, 11.919], [7.193, 4.477, 15.515], [2.545, 2.869, 19.236]]}, "run_times": ["melt and quench of 2 cells with the learned potential PET-MAD, 64 runs (163 atoms): 2,509 to 5,820 s each on 4 vCPUs (AMD EPYC, Intel Xeon).", "r²SCAN relaxation, 128 runs (163 atoms): 96 to 949 s each on 16 vCPUs (AMD EPYC, Intel Xeon).", "HSE06 single point, 4 runs (163 atoms): 372 to 1,101 s each on 16 vCPUs (AMD EPYC, Intel Xeon)."]}